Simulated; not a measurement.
{"formula": "Sr3TeS2", "space_group": "Immm", "property": "self-trapping of a carrier as a small polaron", "of": {"carrier": "hole"}, "method": {"name": "r²SCAN+rVV10 supercell at one k-point, searched from several distortions in PBEsol, with the carrier's self-interaction avoided by taking its energy from an orbital of the distorted, neutral cell and its forces from a run with a twentieth of it, and corrected for the cell's size", "program": "VASP 6.6.1, with our DFT code for the permittivities, and pydefect 0.10.1 for the correction", "known_error": "In 34 cases in oxides and halides, of which only three were free holes, it agreed with measurement on whether a carrier traps itself."}, "notes": ["A starting distortion around a single atom was calculated for Te and S, and for no other element.", "The values leave out spin–orbit coupling.", "The remaining notes are on the crystal's structure and ground state.", "The gap in r²SCAN+rVV10 is typically 20 to 30% too narrow, by our tests.", "With spin–orbit coupling a gap in r²SCAN+rVV10 is usually too narrow, so it needn't be nearer the real one than the gap without."], "structure": {"cell": {"a": 4.384, "b": 6.296, "c": 13.246}, "sites": [["Sr", "2a", 0, 0, 0], ["Sr", "4i", 0, 0, 0.3176], ["Te", "2d", 0.5, 0, 0.5], ["S", "4j", 0.5, 0, 0.165]], "relaxed_in": "r²SCAN+rVV10", "starting_structure": "a calculated one from the Alexandria database"}, "values": {"trapping_energy_eV": 0.0}, "ground_state": {"method": "r²SCAN+rVV10", "program": "our DFT code", "energy_above_hull_meV_per_atom": 55, "magnetic_order": "none"}, "notes_on_the_results": {"notes": ["The supercell has 48 atoms, and its images lie 10.8 Å apart. In that cell, at one mean-value k-point, away from Γ, VASP relaxed three starting distortions with PBEsol, and then with r²SCAN+rVV10 the two lowest that stayed localised and the likeliest that didn't. In r²SCAN+rVV10, at that k-point, the undistorted cell's highest filled orbital is 71% on Te, 23% on S and 6% on Sr, counting only what lies within spheres about the atoms. The hole's level is the energy of the highest filled orbital of the distorted, neutral cell.", "A localised hole is only metastable, and costs 0.08 eV more than a free one at the valence-band top. So the trapping energy is given as 0, though that cost is within this method's error. Its level lies 0.37 eV above that edge, and the distortion costs 0.45 eV.", "The carrier is shared by two Te, which close from 4.38 to 4.09 Å and hold 34% of its orbital each.", "These energies already include pydefect's correction for the cell's small size, mostly for the ions' polarisation beyond it. It lowers the hole's energy by 0.20 eV and deepens its level by 0.41 eV, but those parts depend on the supercell, and only the totals belong to the crystal. The correction uses a high-frequency permittivity of 4.7 to 4.8 by axis, and a static permittivity of 10.6 to 14.2 by axis."]}, "run_times": {"this_property": ["Our DFT code, r²SCAN single point, 2 runs (6 atoms): 6 s (48 k-points) and 10 s (192 k-points) on 4 vCPUs (AMD EPYC).", "Our DFT code, r²SCAN single point with band energies, 2 runs (6 atoms, 48 k-points): 8 s (bands at 24 k-points) and 13 s (bands at 78 k-points) on 4 vCPUs (AMD EPYC).", "Our DFT code, r²SCAN DFPT Γ-point phonons, permittivity and Born charges with their ground state (6 atoms, 72 k-points, further k-points of its own for the field's response): 37 s on 16 vCPUs (Intel Xeon).", "pydefect, finite-size charge corrections, 6 runs: 2 to 4 s each on 4 vCPUs, summing to 18 s."]}}